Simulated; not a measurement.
{"formula": "Pr2MoB2O9", "space_group": "P-1", "property": "point defect", "of": {"defect": "Si on B's site", "site": ["B", "2i", 0.2386, 0.7483, 0.8443]}, "method": {"name": "r²SCAN supercell at one k-point, searched from several starting structures in PBEsol, corrected for its size, and set against HSE06's band edges", "program": "VASP 6.6.1, with our DFT code for the band edges and the permittivity, and pydefect 0.10.1 for the correction"}, "notes": ["Charges from +1 to −1 were calculated, in a supercell of 84 atoms whose images lie 10.0 Å apart. There, at one mean-value k-point, away from Γ, VASP relaxed twelve defect structures with PBEsol, and then, with r²SCAN, the best at each charge that the defect held. A relaxation stops, often at its first step in the second functional, once it is predicted to gain under 4 meV more in the first or 8 meV in the second, and that gain is counted. One that runs out of steps may have up to 50 meV left. The size correction (after Kumagai and Oba) uses a static permittivity of 9.6 to 11.4 by axis. Of two sites it is on the one that is lowest at a charge of +1, by 0.28 eV in PBEsol. Its other charges were started only there, and on another site its levels may differ.", "Aligned by the mean electrostatic potential, HSE06's valence-band top lies 0.80 eV below r²SCAN's, and its conduction-band bottom 0.35 eV above r²SCAN's, whose gap is 3.58 eV with the supercell's settings. The 4f electrons of Pr are held in the core, so any band edge, level or trapping that they would bring is left out. Unless it is said below, a deep level stays put while those edges move, so its depth changes by that edge's shift.", "The competing phases have Pr only as trivalent, so a real phase with another valence could raise the defect's least cost.", "Only the nearest neighbours are listed, so longer bonds may be left out. In such a compound of Mo, HSE06's gap may be too wide as well as too narrow, and the levels' depths err with it. The edges' error also passes into the formation energies of charged states, and of those with a shallow or localised carrier.", "The remaining notes are on the crystal's structure and ground state.", "Pr is calculated as trivalent, with its 4f electrons held in the core, so their moment and levels are left out. Its PAW file is pslibrary's, regenerated with an added f projector that was set by agreement with VASP.", "Pr's filled 4f level can really lie above the anions' bands, and narrow the gap greatly.", "The gap in r²SCAN is usually too narrow, unless a real 4f level lies inside it."], "caution": "Some of these results are doubtful; see the notes after them.", "structure": {"cell": {"a": 5.311, "b": 7.036, "c": 10.633, "alpha": 74.89, "beta": 76.24, "gamma": 73.38}, "sites": [["Pr", "2i", 0.1304, 0.4204, 0.3145], ["Pr", "2i", 0.3449, 0.2948, 0.9519], ["Mo", "2i", 0.4666, 0.7905, 0.4193], ["B", "2i", 0.0425, 0.9114, 0.1369], ["B", "2i", 0.2386, 0.7483, 0.8443], ["O", "2i", 0.0248, 0.7182, 0.1448], ["O", "2i", 0.0471, 0.6444, 0.8599], ["O", "2i", 0.1904, 0.9569, 0.8151], ["O", "2i", 0.1925, 0.3165, 0.5567], ["O", "2i", 0.2663, 0.9754, 0.0765], ["O", "2i", 0.2677, 0.7093, 0.5697], ["O", "2i", 0.3595, 0.0552, 0.378], ["O", "2i", 0.4211, 0.6729, 0.2993], ["O", "2i", 0.4897, 0.6366, 0.8656]], "relaxed_in": "r²SCAN", "starting_structure": "a measured one from the Crystallography Open Database"}, "values": {"host_band_gap_eV": 4.73, "stable_charges": [1, 0], "transition_levels": [{"charges": "+1/0", "above_valence_band_eV": 3.41, "below_conduction_band_eV": 1.33}], "formation_energy_with_fermi_level_at_valence_band_top_eV": {"+1": -1.88, "0": 1.53}, "formation_energy_with_fermi_level_in_mid_gap_eV": 0.49, "growth_for_these_energies": {"favours_the_defect": "most", "chemical_potentials_from_elements_at_0_K_eV": {"Si": -4.39, "B": -2.94}, "in_equilibrium_with": ["solid PrBO₃ from the Materials Project", "solid Pr₂Mo₃O₁₂ from the Materials Project", "solid MoO₂ from the Materials Project", "solid PrSiBO₅ (structure by analogy)"]}, "unpaired_electrons": {"+1": 0, "0": 1}, "capture_of_a_carrier": {"charge_before": 0, "captures": "hole", "zero_phonon_line_eV": 3.41, "relaxation_energy_eV": 1.24, "mean_phonon_energy_meV": 73, "huang_rhys_factor": 17.1, "classical_barrier_to_nonradiative_capture_eV": 0.94, "emission_peak_if_radiative_eV": 2.16, "emission_width_at_300_K_eV": 0.75}}, "ground_state": {"method": "r²SCAN", "program": "our DFT code", "energy_above_hull_meV_per_atom": 0, "magnetic_order_without_4f_moments": "none"}, "notes_on_the_results": {"notes": ["At a charge of +1, it has 4 O at 1.61 to 1.70 Å, where B had 3 O at 1.38 Å, and lies 0.7 Å off the site. At a charge of 0, with one unpaired electron and 85% of the atoms' spin on one Mo, it has 4 O at 1.62 to 1.68 Å, where B had 3 O at 1.38 Å, and lies 0.7 Å off the site.", "At a charge of 0 the defect can capture a hole from the valence-band top, which frees 3.41 eV. The atoms then move, by 3.7 amu^½ Å in mass-weighted distance, and give 1.24 eV to phonons, so the emission peaks at 2.16 eV. Of that relaxation, 0.32 eV is the correction for the cell's size, mostly for the ions' polarisation beyond it. The motion and its forces are only those within the cell. By the forces that set off that motion, the phonons' mean energy is 73 meV, and so the Huang–Rhys factor is 17. That makes the band 0.71 eV wide at half its height in the cold, and 0.75 eV at 300 K. The two states' parabolas cross 0.94 eV up, which is the classical barrier to capture without light. Any error in HSE06's gap passes into these energies. Stiff modes rule the phonons' mean energy, so the Huang–Rhys factor is a lower bound. The hole is taken from its band's edge, though by this method it first traps itself in this crystal, by 0.88 eV, which would lower the zero-phonon line by as much. In our tests in GaN, this method's emission peaks were 0.15 to 0.9 eV too low.", "With the Fermi level at the valence-band top, the formation energy is 8.71 eV at a charge of −1. By these runs that charge is never stable, and in a larger cell the defect may not keep it.", "O₂ is taken as no richer than at 1000 K and 1 bar, and all else is at 0 K. With the Fermi level less than 1.88 eV above the valence-band top its energy is below zero, so it would form until it had pushed the Fermi level back."], "on_the_method": {"known_error": "Twenty donors' levels were 0.15 eV from measured ones on average, but the seven deeper than 0.1 eV were 0.4 off and the worst 1.4; formation energies were 0.5 eV off for Schottky and Frenkel pairs, nearly all in halides, and a like calculation of neutral oxygen vacancies was 0.8 eV off."}}, "run_times": {"this_property": ["Our DFT code, r²SCAN single point (28 atoms, 24 k-points): 22 s on 4 vCPUs (AMD EPYC).", "Our DFT code, HSE06 single point with band energies (28 atoms, 18 k-points, bands at 5 k-points): 2.9 min on 16 vCPUs (AMD EPYC).", "Our DFT code, r²SCAN single point with band energies (28 atoms, 64 k-points, bands at 4 k-points): 13 s on 16 vCPUs (AMD EPYC).", "Our DFT code, r²SCAN DFPT Γ-point phonons, permittivity and Born charges with their ground state (28 atoms, 24 k-points): 31 min on 16 vCPUs (AMD EPYC).", "pydefect, finite-size charge corrections, 13 runs: 2 to 4 s each on 4 vCPUs (AMD EPYC), summing to 33 s.", "Its runs, timed or not, include those on the perfect crystal, and any on an element, but not those behind its hull of competing phases."]}}